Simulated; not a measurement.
{"formula": "Ag2Pt3Se8", "space_group": "C2/m", "property": "relaxed structure and formation energy", "method": {"name": "r²SCAN", "program": "dft", "known_error": "On compounds other than oxides and halides in our tests, it missed measured formation enthalpies by 0.06 eV per atom and volumes by 1.6% on average. Its competing phases and elements may have used any of our builds. Put on one zero, their energies agreed within 0.13 meV per atom in nine of ten, but about one magnetic run in fifty ended in another state."}, "notes": ["A learned potential took the relaxation's first steps, and DFT finished it. No distortion of lower symmetry was looked for, except any that an order of spins or orbitals brings, so the crystal may be unstable against one.", "The values with spin–orbit coupling rest on a further run, with no atom moved. All the others leave it out.", "The hull is built from a list of measured and predicted phases of these elements, in the same method. Most of those were relaxed by a learned potential and then loosely by DFT, which in a few left the potential's cell as it was.", "In our tests the cohesive energies of 22 transition metals missed by 0.4 eV per atom on average, and a compound carries its elements' errors in proportion.", "The states at the Fermi level are averaged over about 0.1 eV.", "A label such as Pt1 counts that element's sites, in the structure's order.", "The formation energy is relative to fcc Ag, fcc Pt and trigonal Se.", "Our list of phases has no other structure of this formula, so none was compared."], "values": {"formation_energy_eV_per_atom": -0.264, "energy_above_hull_meV_per_atom": 87, "cohesive_energy_eV_per_atom": 3.57, "band_gap_eV": 0.0, "states_at_fermi_level_per_eV_per_atom": 0.44, "unenhanced_sommerfeld_coefficient_mJ_per_K2_per_mol_of_atoms": 1.03, "density_g_per_cm3": 7.99, "volume_Å3_per_atom": 22.92, "magnetic_order": "none", "formation_energy_with_spin_orbit_eV_per_atom": -0.261, "band_gap_with_spin_orbit_eV": 0.0, "states_at_fermi_level_with_spin_orbit_per_eV_per_atom": 0.42, "dimensions_of_bonding": 3, "is_polar": false, "nearest_neighbours_Å": {"Pt–Se": 2.49, "Ag–Se": 2.65}, "neighbours": {"Ag": "5 Se (2 at 2.65, 1 at 2.66 and 2 at 2.72 Å) [AgSe₅ square pyramid]", "Pt1": "6 Se at 2.52 Å [PtSe₆ octahedron, angles 83 to 97°]", "Pt2": "6 Se (2 at 2.49, 2 at 2.51 and 2 at 2.52 Å) [PtSe₆ octahedron, angles 82 to 96°]", "Se1": "3 Pt at 2.52 Å", "Se2": "2 Pt at 2.49 Å and 1 Ag at 2.66 Å", "Se3": "2 Pt at 2.51 and 2.52 Å and 2 Ag at 2.65 and 2.72 Å"}, "shortest_distances_of_other_pairs_Å": {"Pt–Pt": 3.68, "Ag–Pt": 3.82}, "lowest_mixture_of_other_formulas": [{"formula": "PtSe2", "space_group": "P-3m1", "share_of_atoms": 0.692, "formation_energy_eV_per_atom": -0.458, "structure_is_from": "the Materials Project"}, {"formula": "AgSe2", "space_group": "Pnnm", "share_of_atoms": 0.154, "formation_energy_eV_per_atom": -0.088, "structure_is_by_analogy": true}, {"formula": "Ag2Se", "space_group": "P2_12_12_1", "share_of_atoms": 0.154, "formation_energy_eV_per_atom": -0.132, "structure_is_from": "the Materials Project"}], "energy_above_that_mixture_meV_per_atom": 87}, "structure": {"cell": {"a": 12.503, "b": 7.436, "c": 6.559, "beta": 102.31}, "sites": [["Ag", "4i", 0.2916, 0, 0.9076], ["Pt", "2a", 0, 0, 0], ["Pt", "4h", 0, 0.2474, 0.5], ["Se", "4i", 0.1068, 0, 0.3723], ["Se", "4i", 0.3834, 0, 0.577], ["Se", "8j", 0.1166, 0.2255, 0.8611]], "relaxed_in": "r²SCAN", "before_relaxation": {"source": "a calculated one from the Alexandria database", "space_group": "C2/m", "cell": {"a": 12.335, "b": 7.555, "c": 6.679, "beta": 103.07}, "sites": [["Ag", "4i", 0.2978, 0, 0.9065], ["Pt", "2a", 0, 0, 0], ["Pt", "4h", 0, 0.2466, 0.5], ["Se", "4i", 0.1077, 0, 0.3748], ["Se", "4i", 0.3807, 0, 0.57], ["Se", "8j", 0.1176, 0.2239, 0.8614]]}}, "notes_on_the_results": {"notes": ["Through its 5 Se, Ag shares edges with 2 Ag and 1 Pt, and corners with 8 Pt. Through its 6 Se, Pt1 shares edges with 2 Ag and 4 Pt, and corners with 4 Ag. Through its 6 Se, Pt2 shares edges with 4 Pt, and corners with 6 Ag.", "No lower state came from starting with parallel spins."]}, "run_times": {"relaxation_and_ground_state": ["The learned potential PET-MAD, first guess at the structure, which DFT may not use (13 atoms): 13 s on 4 vCPUs (AMD EPYC).", "r²SCAN single point, 2 runs (13 atoms): 26 s (30 k-points, spin-polarised) and 27 s (135 k-points, light settings) on 4 vCPUs (Intel Xeon).", "r²SCAN single point, 3 runs (13 atoms): from 11 s (135 k-points, spin-polarised, light settings) to 23 s (336 k-points) on 16 vCPUs, summing to 56 s.", "r²SCAN relaxation (13 atoms, 135 k-points, 6 steps): 34 s on 16 vCPUs (Intel Xeon).", "r²SCAN single point with band energies (13 atoms, 180 k-points, bands at 220 k-points): 28 s on 16 vCPUs (Intel Xeon).", "r²SCAN single point with density of states (13 atoms, 75 k-points, 600-point k-mesh for the density of states): 25 s on 16 vCPUs (Intel Xeon).", "r²SCAN+SOC single point with density of states (13 atoms, 75 k-points, 600-point k-mesh for the density of states): 69 s on 16 vCPUs (Intel Xeon).", "Together these used 61 vCPU-minutes."]}}